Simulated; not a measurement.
{"fragment": "Ru(PF3)5", "formula": "RuP5F15", "covered_by": "I*, 4 in the cell, or 2.5 a nm²", "face": "Ru(0001)", "about": "Part of a network of reactions for the thermal atomic layer deposition of Ru on itself. The slab was cut from the crystal at rev-vdW-DF2's lattice (a = 2.711, c = 4.276 Å), and is 6.4 Å thick, with its lowest 50% of atoms held. In rev-vdW-DF2's tests of this slab with Cl, CO and an adatom, a finer k-mesh than the energies' moved an energy of adsorption by up to 0.01 eV (0.5%), a wider cell (where the site was the same) by 0.01 eV (0.6%), and more held layers by 0.07 eV (3.3%), where the percentages are of those energies' mean size.", "method": "Plane-wave PAW DFT in our DFT code. rev-vdW-DF2 made the structures and vibrations, from starts that learned potentials proposed, and r²SCAN+rVV10, optB88-vdW and RPBE are single points on those structures. optB88-vdW is close kin to rev-vdW-DF2, so their agreement shows little. RPBE has no dispersion, so it binds large fragments too weakly, to the slab and to each other. A star marks what is adsorbed. Energies are electronic, with no zero-point energy unless they say so. PET-MAD ran with D3 dispersion. The slab is Ru100, with its lowest 50 atoms held, in a cell of 1.59 nm² by 30 Å, with a dipole correction. Its k-mesh is 2×2 shifted for structures and 3×3 shifted for energies, which are extrapolated from a Gaussian smearing of 0.2 eV. Each energy had a search for lower electronic states. rev-vdW-DF2's also tested for a magnet, and the other methods have spin only where it found one. In a bond or a structure the slab's atoms are marked (s) and the layer's (l), and z is from the slab's highest atom under the layer alone. Atoms count as bonded within 1.22 times the sum of their covalent radii plus 0.1 Å, and hollows of different stacking aren't told apart. Wavenumbers are with the slab held still, so by the reduced mass the stretch of a bond to one of its atoms is too low, by up to about half where that atom is much the lighter. The layer is held still too, so the stretch of a heavy atom's bond to one of its light atoms can be several times too low. The layer's copies are spectators, and whatever the equation names is added to them. Every structure has that same count, which stay whole on the slab but are arranged anew, and its energy is taken against the layer alone, as its own search arranged it, which needn't be the lowest way. What is added can squeeze the spectators into the rest of a small cell, which can cost more than on a wide face at this coverage. Only a metal atom that is added, bare or in a complex, may bond to spectators, and not if one of its ligands is their like. Any other bond to one counts as another species, and so as another step. Whether such a layer would form, or last at a process's temperature, isn't tested here.", "the_layer_alone_in_rev-vdW-DF2": {"copies_by_their_bonds": {"I to 3 Ru": 4}}, "known_errors": ["Against 9 binding energies of H, O and small molecules on Ru, Rh and Ir, derived from measurements, the mean absolute error was 0.33 eV (29% of the mean size) in rev-vdW-DF2, 0.49 (43%) in r²SCAN+rVV10, 0.33 (29%) in optB88-vdW and 0.29 (25%) in RPBE. In rev-vdW-DF2, all of them were too strong. RPBE's error is mostly that of NH₃ and two alkanes, which it binds too weakly or not at all. In rev-vdW-DF2, 7 differences between them of over 0.2 eV (0.61 on average) were 25% off, and 100% had the right sign. So rev-vdW-DF2 missed our pass mark (0.2 eV and 25%, with differences under 50% off and 85% right in sign). Trends between faces are barely tested. No measured case had a halogen, a precursor or a large ligand, or was on Mo or a compound.", "In all 26 whole reactions that were checked against tabulated enthalpies (of metal halides, carbonyls and RuO₄), all four methods put the way from the gaseous precursor to the film too far uphill, by a mean 1.6 to 1.9 eV a molecule (47% to 57% of the mean size). Their spread doesn't show this error, and how it's shared among the steps is unknown.", "That check is of clean faces. Among spectators only two values were checked, water's binding among O on Ru and CO's barrier to burning among O on Rh (with 0.44 of a layer, against the measured 0.5), and the mean absolute error was 0.18 eV (20% of the mean size) in rev-vdW-DF2, 0.33 (37%) in r²SCAN+rVV10, 0.18 (21%) in optB88-vdW and 0.27 (30%) in RPBE. These are too few for a pass.", "A lower arrangement may exist. A fragment that is no step's reactant has seldom had such a start.", "Of 161 random states and tops on covered faces, a search twice as long from another seed found one lower by over 0.1 eV for 29 (18%), by 1.12 eV at most, and only a higher one for 25. It found one for 1 of the 2 that had none.", "In 14 random cases with no spin in the narrower cells, VASP's r²SCAN+rVV10 gave the saddles' heights over their two ends within 0.008 eV of this program's on average (1.0% of their mean size), and 0.04 eV at worst."], "search": "The learned potential PET-MAD relaxed 56 starts, and then 32 changes to the lowest. The starts brought the free molecule down onto the layer or into a hole in it, or took its poses from the clean face, so a lower form may lie behind a barrier. Another learned potential relaxed the lowest again. DFT relaxed 6 of the proposed structures.", "reaction": "Ru(PF3)5(g) → Ru(PF3)5*", "its_energy_eV": {"covered": {"rev-vdW-DF2": -0.68, "r²SCAN+rVV10": -0.97, "optB88-vdW": -0.97, "RPBE": 0.45, "range": "1.42 eV, 185% of their mean size (0.29 eV without RPBE)", "signs": "differ, but only by RPBE's"}, "clean": {"rev-vdW-DF2": -0.51, "r²SCAN+rVV10": -0.79, "optB88-vdW": -0.74, "RPBE": 0.42}}, "rise_from_the_clean_face_eV": {"rev-vdW-DF2": -0.17, "r²SCAN+rVV10": -0.18, "optB88-vdW": -0.23, "RPBE": 0.03, "range": "0.26 eV, 170% of their mean size (0.06 eV without RPBE)", "signs": "too near zero to tell"}, "in_rev-vdW-DF2": {"bonded": "it lies clear of the slab", "bonded_on_the_clean_face": "no bond to the slab", "bonds_to_the_slab_Å": "none, and the nearest contact is 3.25 Å", "own_bonds_Å": {"Ru1–P3": 2.24, "F2–P3": 1.59, "P3–F4": 1.58, "P3–F5": 1.58, "Ru1–P7": 2.25, "F6–P7": 1.58, "P7–F8": 1.58, "P7–F9": 1.58, "Ru1–P11": 2.24, "F10–P11": 1.58, "P11–F12": 1.58, "P11–F13": 1.58, "Ru1–P15": 2.25, "F14–P15": 1.57, "P15–F16": 1.57, "P15–F17": 1.57, "Ru1–P19": 2.26, "F18–P19": 1.57, "P19–F20": 1.57, "P19–F21": 1.56}, "bader_charge_e": -0.14, "bader_charges_e": {"Ru1": -0.04, "F2": -0.79, "P3": 2.33, "F4": -0.82, "F5": -0.81, "F6": -0.79, "P7": 2.34, "F8": -0.82, "F9": -0.81, "F10": -0.79, "P11": 2.35, "F12": -0.79, "F13": -0.79, "F14": -0.79, "P15": 2.41, "F16": -0.79, "F17": -0.8, "F18": -0.79, "P19": 2.43, "F20": -0.79, "F21": -0.8}, "work_function_eV": {"the_layer_alone": 4.54, "with_it": 4.66}, "wavenumbers_cm-1": "10 12 16 17 18 19 24 34 36 39 39 45 49 68 72 73 81 85 169 169 176 179 195 200 208 209 210 212 214 219 299 310 312 325 342 345 348 352 362 367 385 391 392 472 479 481 485 509 774 789 793 798 808 812 812 816 817 833 858 858 863 872 906", "to_the_nearest_spectators_Å": ["F8–I(l) 3.55", "F4–I(l) 3.58", "F21–I(l) 4.05"], "structure_Å": "Ru1 0.00 0.00 5.10; F2 0.46 -3.28 5.14; P3 0.24 -2.03 4.19; F4 1.47 -2.34 3.23; F5 -0.92 -2.67 3.33; F6 -0.37 3.29 5.19; P7 -0.25 2.05 4.21; F8 0.88 2.66 3.29; F9 -1.51 2.39 3.33; F10 0.60 1.24 8.13; P11 0.02 -0.01 7.34; F12 -1.33 -0.16 8.14; F13 0.85 -1.11 8.12; F14 2.87 1.55 5.62; P15 2.23 0.26 4.99; F16 3.15 -0.82 5.67; F17 2.94 0.31 3.59; F18 -3.15 0.83 5.66; P19 -2.24 -0.26 5.00; F20 -2.87 -1.54 5.66; F21 -2.95 -0.35 3.61; I(l) 4.11 3.69 2.22; I(l) 1.42 -5.77 2.21; I(l) -6.65 0.54 2.23"}, "run_times": ["a search for a fragment's layers with the learned potential PET-MAD (116 atoms): 1,443 s on 16 vCPUs (AMD EPYC).", "anneals by molecular dynamics, and relaxations with a learned potential, and not DFT (104 atoms): 65 s on one shared H100.", "relaxations with a learned potential, and not DFT, 2 runs (104 to 125 atoms): 1 to 2 s each on one shared H100.", "rev-vdW-DF2 relaxation of a slab in our DFT code, 11 runs (104 to 125 atoms): 79 to 1,308 s each on 16 vCPUs (AMD EPYC, Intel Xeon).", "rev-vdW-DF2 single point on a slab in our DFT code, with a search for lower electronic states, 3 runs (104 atoms): 121 to 1,065 s each on 16 vCPUs (AMD EPYC, Intel Xeon).", "a search for a fragment's poses with the learned potential PET-MAD (121 atoms): 1,424 s on 16 vCPUs (AMD EPYC).", "a search for a fragment's poses among spectators with the learned potential PET-MAD (125 atoms): 446 s on 16 vCPUs (AMD EPYC).", "r²SCAN+rVV10 single point on a slab in our DFT code, with a search for lower electronic states, 2 runs (104 to 125 atoms): 1,031 to 1,487 s each on 16 vCPUs (Intel Xeon).", "optB88-vdW single point on a slab in our DFT code, with a search for lower electronic states, 2 runs (104 to 125 atoms): 192 to 329 s each on 16 vCPUs (AMD EPYC, Intel Xeon).", "RPBE single point on a slab in our DFT code, with a search for lower electronic states, 2 runs (104 to 125 atoms): 221 to 276 s each on 16 vCPUs (Intel Xeon).", "a run of our DFT code that needed more memory (125 atoms): 272 s on 16 vCPUs (AMD EPYC).", "rev-vdW-DF2 single point on a slab in our DFT code, with a search for lower electronic states (125 atoms): 1,870 s on 32 vCPUs (Intel Xeon).", "rev-vdW-DF2 force constants of an adsorbate by finite differences in our DFT code, 4 runs (125 atoms): 1,210 to 2,358 s each on 16 vCPUs (AMD EPYC, Intel Xeon)."]}